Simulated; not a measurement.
{"material": "Y₃Si₅ on CdZnTe₂(001)", "family": "semiconductors under one contact", "design": {"semiconductor": "CdZnTe2", "face": "(001)", "contact": "Y3Si5"}, "name": "Y₃Si₅ on CdZnTe₂(001)", "semiconductor": "CdZnTe2", "semiconductor_face": "(001)", "contact": "Y3Si5", "contact_structure": "AlB₂ type with ordered vacancies", "contact_space_group": "P-62m", "spin": "none, so any magnetic order is left out", "terminating_element": null, "segregated_element": null, "method": "Periodic cells of alternating semiconductor and contact, each with two interfaces and its own orientation of the contact, which takes the strain. The learned potential PET-MAD chose each cell's endings and arrangement. Our DFT code then relaxed all but the semiconductor's middle in r²SCAN (PAW, 480 eV). A barrier joins r²SCAN's Fermi level to the bulk's HSE06 band edges through the electrostatic potential in that middle, with spin–orbit coupling in the valence edge. It and the interface energy are means of the cell's two interfaces. The interface energy is against the bulk semiconductor and the strained contact, whose strain energy is the learned potential's, at the chemical potentials given, which are in the middle of any range that is left free, and against the pure element for any added atoms. That with no reservoir has each cell at the potentials that favour it least, of those that the two crystals allow with the difference between the two mixed elements held as given. A relaxation has settled once its forces are under 0.12 eV/Å and the next step promises under 0.03 eV, or once they are under 0.35 eV/Å and two steps have gained under 0.03 eV.", "check_against_measurements": {"summary": "The calculated electron barriers were compared with 84 published values, for cleanly laid metals and a few silicides on 16 semiconductors, and their difference between two semiconductors under one contact was 0.42 eV off (root mean square), or 0.38 eV without two partly finished cases. Diamond, SiC, GaN and ZnO were then set aside, as their barriers had been 0.6 to 1.2 eV off in separate checks of changing the contact, and on the other eleven it was 0.30 eV off, against 0.58 eV for predicting none, with barriers that were 0.16 eV too low on average, and nearly 0.4 eV on ZnS, ZnTe and CdTe. The difference between two contacts on one III–V crystal was worse than predicting none, and so was that between two nitrides or other such compounds on Si or Ge. On Ge, counting a later comparison, six of the seven contacts that were calculated under 0.35 eV measure 0.49 to 0.60. The ordered alloys, InAs, GaSb, AlSb, AlP, BP, BAs, BeTe, CdSe, the polar faces of CdS, compound contacts on any of these but Si and Ge, hole barriers, interface energies and the effect of changing the face are unchecked.", "properties": {"electron barrier": {"bar": "missed, with an error in a change of 0.42 eV, against a bar of 0.40 and 1.50 for predicting no change, once two partly finished cases are counted", "least_change_taken_as_resolved": "0.45 eV"}}, "failed": {"a barrier's change between two contacts on one III–V crystal": "an error in a change of 0.22 eV, against a bar of 0.40 and 0.17 for predicting no change", "a barrier's change between two nitrides or other such compounds on Si or Ge": "an error in a change of 0.36 eV, against a bar of 0.40 and 0.26 for predicting no change"}}, "notes": ["every interface is clean and at 0 K; the search lets the outer 3 to 4 Å of each crystal mix, which for a reactive metal can take up most or all of the contact, as that may be only 11 Å thick", "the search is short and can miss the lowest arrangement, and the barriers have no image lowering or band bending", "the k-mesh is shifted to leave out the zone's centre, so states at a band's very edge aren't sampled; a negative barrier means that the Fermi level lies in the band, and its size is rough", "VASP supplied the band edges' small steps from the k-mesh to the true extrema, and the spin–orbit shift", "the two mixed elements' chemical potentials differ as the energies of formation of CdTe and ZnTe do, or as nearly as the contact allows", "CdZnTe₂ is an ordered crystal, which stands for the alloy with equal parts", "a parent compound's calculated gap is 0.2 to 0.4 eV too narrow, so this crystal's is probably narrower than the real alloy's"], "caution": "Some of these results are doubtful; see the notes after them.", "electron_barrier_eV": 0.2, "hole_barrier_eV": 1.27, "hse06_band_gap_eV": 1.48, "interface_energy_J_per_m2": -0.13, "interface_energy_with_no_reservoir_J_per_m2": 0.59, "values_are": "means over the cells", "cells_without_a_result": 0, "barrier_standard_error_eV": 0.17, "barrier_standard_error_is": "from the difference between a cell's two interfaces", "chemical_potentials_against_the_elements_eV": {"Cd": -0.56, "Zn": -0.56, "Te": -0.56, "Y": -0.96, "Si": -0.58}, "cells": [{"contact_face": "(10-10)", "contact_strains_percent": [1.2, -4.8], "area_angstrom2": 79.8, "formula": "Cd16Si28Te36Y22Zn16", "electron_barrier_eV": 0.2, "hole_barrier_eV": 1.27, "interface_energy_J_per_m2": -0.13, "rough_electron_barriers_at_the_semiconductors_upper_and_lower_faces_from_the_field_in_its_middle_eV": [0.03, 0.37], "k_mesh": [4, 2, 1], "largest_force_eV_per_angstrom": 0.107, "relaxation_settled": true, "thickest_mixed_layer_angstrom": 0.2, "contact_atoms": 50, "contact_atoms_over_3.6_angstrom_from_the_semiconductors": 40, "structure_from_the_learned_potential": {"lattice_angstrom": [[4.468, 4.468, 0.0], [-8.936, 8.936, 0.0], [-1.975, 4.036, 40.813]], "species": ["Y", "Y", "Y", "Si", "Si", "Si", "Si", "Si", "Si", "Y", "Y", "Y", "Te", "Te", "Te", "Te", "Cd", "Cd", "Cd", "Cd", "Te", "Te", "Te", "Te", "Zn", "Zn", "Zn", "Zn", "Te", "Te", "Te", "Te", "Cd", "Cd", "Cd", "Cd", "Te", "Te", "Te", "Te", "Zn", "Zn", "Zn", "Zn", "Te", "Te", "Te", "Te", "Cd", "Cd", "Cd", "Cd", "Te", "Te", "Te", "Te", "Zn", "Zn", "Zn", "Zn", "Te", "Te", "Te", "Te", "Cd", "Cd", "Cd", "Cd", "Te", "Te", "Te", "Te", "Zn", "Zn", "Zn", "Zn", "Te", "Te", "Te", "Te", "Y", "Y", "Si", "Y", "Y", "Si", "Si", "Si", "Si", "Si", "Si", "Y", "Y", "Y", "Y", "Y", "Y", "Si", "Si", "Si", "Si", "Si", "Si", "Y", "Y", "Y", "Si", "Si", "Si", "Si", "Si", "Si", "Si", "Si", "Si", "Y", "Y", "Y"], "cartesian_positions_angstrom": [[-5.689, 11.246, -16.681], [0.294, 5.268, -16.633], [-2.679, 8.291, -16.433], [3.156, 5.186, -16.555], [0.212, 8.151, -16.231], [-2.815, 11.176, -16.25], [-5.616, 8.37, -16.186], [-2.584, 5.352, -16.165], [0.354, 2.363, -16.245], [-1.967, 2.844, -14.632], [-8.18, 8.957, -14.613], [-4.825, 6.128, -14.353], [-2.453, 8.792, -13.103], [2.465, 4.577, -12.986], [-6.178, 8.787, -12.5], [-2.707, 4.645, -12.465], [-2.358, 10.937, -11.041], [2.287, 2.33, -11.07], [2.199, 6.661, -11.016], [-2.169, 6.977, -10.934], [0.019, 2.257, -9.375], [-4.511, 6.683, -9.326], [-4.49, 11.162, -9.269], [0.024, 6.699, -9.255], [0.018, 8.963, -7.82], [-4.488, 8.89, -7.831], [0.019, 0.031, -7.842], [-0.008, 4.443, -7.824], [-2.234, 8.936, -6.376], [-6.702, 8.936, -6.376], [2.234, 4.468, -6.376], [-2.234, 4.468, -6.376], [-2.234, 6.702, -4.653], [-6.702, 6.702, -4.653], [2.234, 2.234, -4.653], [2.234, 6.702, -4.653], [0.0, 6.702, -2.929], [-4.468, 6.702, -2.929], [-4.468, 11.169, -2.929], [0.0, 2.234, -2.929], [0.0, 8.936, -1.464], [-4.468, 8.936, -1.464], [0.0, 0.0, -1.464], [0.0, 4.468, -1.464], [-2.234, 8.936, 0.0], [-6.702, 8.936, 0.0], [2.234, 4.468, 0.0], [-2.234, 4.468, 0.0], [-2.234, 6.702, 1.724], [-6.702, 6.702, 1.724], [2.234, 2.234, 1.724], [2.234, 6.702, 1.724], [0.0, 6.702, 3.447], [-4.468, 6.702, 3.447], [-4.468, 11.169, 3.447], [0.0, 2.234, 3.447], [0.0, 8.936, 4.912], [-4.468, 8.936, 4.912], [0.0, 0.0, 4.912], [0.0, 4.468, 4.912], [-2.234, 8.936, 6.376], [-6.702, 8.936, 6.376], [2.234, 4.468, 6.376], [-2.234, 4.468, 6.376], [-2.122, 6.689, 8.02], [-6.748, 6.725, 8.072], [2.263, 2.219, 8.188], [2.227, 6.699, 8.049], [-4.411, 6.629, 9.642], [0.03, 6.793, 9.816], [-0.098, 2.185, 9.879], [-4.394, 11.265, 9.973], [-4.049, 8.86, 10.925], [-0.234, 4.532, 11.089], [-0.156, 8.978, 11.269], [-0.055, 1.373, 12.468], [-2.424, 4.982, 12.583], [-6.064, 8.59, 12.622], [1.704, 3.696, 12.889], [-2.124, 9.187, 13.106], [-4.24, 11.526, 13.155], [-3.979, 7.028, 14.548], [3.317, 5.277, 14.696], [-0.878, 3.87, 14.835], [-7.136, 10.142, 14.892], [-4.624, 9.462, 16.254], [-1.594, 6.375, 16.322], [1.393, 3.474, 16.57], [-3.275, 4.719, 16.418], [-6.287, 7.741, 16.409], [-0.257, 1.817, 16.792], [-1.712, 9.307, 16.598], [1.332, 6.323, 16.814], [-4.681, 12.347, 16.849], [-0.944, 4.124, 18.507], [-3.922, 7.083, 18.366], [-6.876, 10.074, 18.505], [2.039, 4.1, 18.728], [-1.004, 7.065, 18.546], [-3.951, 10.011, 18.533], [-0.776, 1.282, 19.098], [-3.819, 4.238, 18.77], [-6.769, 7.198, 18.754], [1.184, 6.271, 20.503], [-1.786, 9.27, 20.442], [-4.7, 12.194, 20.545], [0.945, 2.98, 20.55], [-2.075, 6.001, 20.464], [-5.022, 8.955, 20.483], [-0.815, 1.244, 22.19], [-3.785, 4.278, 21.95], [-6.781, 7.203, 22.246], [2.024, 4.051, 22.418], [-0.976, 7.094, 22.342], [-3.973, 10.032, 22.414], [-0.936, 4.117, 22.505], [-3.922, 7.109, 22.506], [-6.896, 10.062, 22.615]]}, "structure_relaxed_in_r2scan": {"lattice_angstrom": [[4.468, 4.468, 0.0], [-8.936, 8.936, 0.0], [-1.995, 4.012, 40.823]], "species": ["Y", "Y", "Y", "Si", "Si", "Si", "Si", "Si", "Si", "Y", "Y", "Y", "Te", "Te", "Te", "Te", "Cd", "Cd", "Cd", "Cd", "Te", "Te", "Te", "Te", "Zn", "Zn", "Zn", "Zn", "Te", "Te", "Te", "Te", "Cd", "Cd", "Cd", "Cd", "Te", "Te", "Te", "Te", "Zn", "Zn", "Zn", "Zn", "Te", "Te", "Te", "Te", "Cd", "Cd", "Cd", "Cd", "Te", "Te", "Te", "Te", "Zn", "Zn", "Zn", "Zn", "Te", "Te", "Te", "Te", "Cd", "Cd", "Cd", "Cd", "Te", "Te", "Te", "Te", "Zn", "Zn", "Zn", "Zn", "Te", "Te", "Te", "Te", "Y", "Y", "Si", "Y", "Y", "Si", "Si", "Si", "Si", "Si", "Si", "Y", "Y", "Y", "Y", "Y", "Y", "Si", "Si", "Si", "Si", "Si", "Si", "Y", "Y", "Y", "Si", "Si", "Si", "Si", "Si", "Si", "Si", "Si", "Si", "Y", "Y", "Y"], "cartesian_positions_angstrom": [[-5.674, 11.27, -16.734], [0.331, 5.28, -16.716], [-2.659, 8.308, -16.507], [3.175, 5.199, -16.566], [0.231, 8.167, -16.278], [-2.794, 11.185, -16.252], [-5.596, 8.369, -16.23], [-2.57, 5.362, -16.226], [0.367, 2.371, -16.258], [-1.952, 2.863, -14.673], [-8.163, 8.98, -14.637], [-4.795, 6.124, -14.383], [-2.428, 8.777, -13.1], [2.428, 4.571, -12.983], [-6.182, 8.792, -12.482], [-2.727, 4.613, -12.437], [-2.384, 10.924, -11.082], [2.283, 2.332, -11.086], [2.191, 6.627, -11.007], [-2.151, 6.942, -10.956], [0.024, 2.254, -9.364], [-4.512, 6.684, -9.336], [-4.491, 11.16, -9.262], [0.015, 6.694, -9.229], [0.02, 8.979, -7.833], [-4.493, 8.88, -7.845], [0.021, 0.028, -7.855], [-0.012, 4.435, -7.828], [-2.234, 8.936, -6.376], [-6.702, 8.936, -6.376], [2.234, 4.468, -6.376], [-2.234, 4.468, -6.376], [-2.234, 6.702, -4.653], [-6.702, 6.702, -4.653], [2.234, 2.234, -4.653], [2.234, 6.702, -4.653], [0.0, 6.702, -2.929], [-4.468, 6.702, -2.929], [-4.468, 11.169, -2.929], [0.0, 2.234, -2.929], [0.0, 8.936, -1.464], [-4.468, 8.936, -1.464], [0.0, 0.0, -1.464], [0.0, 4.468, -1.464], [-2.234, 8.936, 0.0], [-6.702, 8.936, 0.0], [2.234, 4.468, 0.0], [-2.234, 4.468, 0.0], [-2.234, 6.702, 1.724], [-6.702, 6.702, 1.724], [2.234, 2.234, 1.724], [2.234, 6.702, 1.724], [0.0, 6.702, 3.447], [-4.468, 6.702, 3.447], [-4.468, 11.169, 3.447], [0.0, 2.234, 3.447], [0.0, 8.936, 4.912], [-4.468, 8.936, 4.912], [0.0, 0.0, 4.912], [0.0, 4.468, 4.912], [-2.234, 8.936, 6.376], [-6.702, 8.936, 6.376], [2.234, 4.468, 6.376], [-2.234, 4.468, 6.376], [-2.121, 6.692, 8.047], [-6.779, 6.71, 8.048], [2.201, 2.248, 8.186], [2.209, 6.706, 8.066], [-4.458, 6.521, 9.602], [0.019, 6.799, 9.848], [-0.118, 2.168, 9.855], [-4.409, 11.329, 9.943], [-4.569, 8.866, 10.56], [-0.201, 4.493, 11.084], [-0.176, 8.941, 11.43], [-0.054, 1.234, 12.48], [-2.366, 5.013, 12.555], [-5.843, 8.568, 12.772], [1.694, 3.657, 12.87], [-1.982, 9.306, 13.37], [-4.186, 11.584, 13.209], [-3.895, 6.956, 14.59], [3.349, 5.307, 14.823], [-0.866, 3.833, 14.86], [-7.162, 10.203, 14.895], [-4.615, 9.449, 16.327], [-1.56, 6.346, 16.392], [1.394, 3.469, 16.582], [-3.248, 4.708, 16.506], [-6.269, 7.759, 16.449], [-0.24, 1.812, 16.835], [-1.674, 9.305, 16.661], [1.363, 6.301, 16.9], [-4.676, 12.37, 16.929], [-0.93, 4.122, 18.526], [-3.903, 7.09, 18.367], [-6.859, 10.067, 18.508], [2.043, 4.091, 18.741], [-0.977, 7.08, 18.585], [-3.931, 10.035, 18.558], [-0.773, 1.266, 19.121], [-3.8, 4.248, 18.859], [-6.756, 7.2, 18.812], [1.184, 6.249, 20.518], [-1.797, 9.246, 20.448], [-4.723, 12.173, 20.553], [0.966, 2.989, 20.558], [-2.021, 6.034, 20.472], [-4.939, 9.018, 20.49], [-0.808, 1.246, 22.175], [-3.78, 4.273, 21.93], [-6.768, 7.205, 22.18], [2.032, 4.054, 22.409], [-0.962, 7.096, 22.329], [-3.949, 10.05, 22.405], [-0.932, 4.12, 22.522], [-3.909, 7.106, 22.522], [-6.882, 10.059, 22.628]]}}], "notes_on_the_results": {"notes": ["in cell 1 the two interfaces together are rich in the semiconductor's anions, as the search could choose among a face's endings and add atoms; a real contact with fewer to draw on could have another barrier", "at electron barriers under 0.16 eV the Fermi level is inside r²SCAN's own conduction band, whose electrons may hold the barrier up", "a negative interface energy may mean that the two crystals gain by reacting, or may come from where a free chemical potential was put in its range. The barrier is that of the arrangements found, and another search could give a different one", "the search could add or remove atoms at the chemical potentials given, as if from a reservoir, and the interface energy includes what that gained; had the two crystals been their only source, with pure elements left over or the alloy's proportions shifted, the same cells would give 0.59 J/m², or less if those elements reacted in turn", "along (001) this ordered alloy is a stack of pure planes, and the search tried only three of each face's four endings, so which parent compound's layer meets the contact, and a surplus of up to a plane, may come from that limit or from only a slight preference"]}, "run_times": ["structure search with the learned potential PET-MAD (118 atoms): 712 s on 16 vCPUs (AMD EPYC).", "r²SCAN relaxation in our DFT code (118 atoms): 182 s on 16 vCPUs (AMD EPYC).", "r²SCAN single point in our DFT code (118 atoms): 563 s on 16 vCPUs (AMD EPYC)."]}